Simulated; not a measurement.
{"material": "Zr(0001) on Si₃N₄(10−10) (β-silicon nitride structure)", "family": "metal films on ceramics with which they would react", "design": {"metal": "Zr(0001)", "substrate": "Si3N4(10-10)"}, "interface": "Zr(0001) on Si₃N₄(10−10) (β-silicon nitride structure)", "metal_structure": "hcp", "model": "A clean film on a clean face, at 0 K. It is strained to a common cell with at least six of its atoms to a layer, and never to a smaller one or a multiple of that, even where the two lattices match, so it usually meets the face at many different sites. The work of adhesion is the work to part them, or twice the metal's surface energy if that is less. The contact angle follows from it by the Young–Dupré equation.", "method": "r²SCAN+rVV10 with PAW at 450 eV, in the DFT code. The learned potential PET-MAD searched for the face's reconstruction and the film's placing, and DFT relaxed the lowest that it found, with the ceramic's lower half held and the film's outer layers rigid. There is no dipole correction. The metal's surface energy is for the film's own strain, by r²SCAN+rVV10, with its own PAW datasets and a smooth cutoff centred on 300 eV. The crystal was strained in the plane as the film is, and its planes' spacing was relaxed. A slab of eight such planes, with one cell in the plane and so no room to reconstruct, was relaxed along its normal, and counted from that crystal. Left free, its planes had moved sideways by under 0.5 Å. With no strain that method gives 1.95 J/m², against 1.95 at 450 eV in the DFT code. Each material's crystal, the ceramic's surface energy and an insulator's band edges were calculated once beforehand, and aren't among this design's timed runs. The crystals and edges are from the DFT code, and a surface energy whose method isn't given above is from the DFT code.", "check_against_measurements": {"summary": "This method failed its check. On 45 pairs that would react, changes in the work of adhesion were 1.3 J/m² from those of liquid drops, mostly read at second hand, where 0.45 was allowed and predicting none gives 0.94. Under half of the large changes had the right sign. The drops' works were divided by 0.78, for temperature. A real drop lies on the products of its reaction, while this film lies on the unreacted crystal. The angle was not scored, and the height and any barrier are unchecked.", "properties": {}}, "caution": "Some of these results are doubtful; see the notes after them.", "work_of_adhesion_J_per_m2": 3.54, "work_to_part_J_per_m2": 3.54, "work_to_part_before_sides_relax_J_per_m2": 5.0, "work_to_part_by_PET_MAD_J_per_m2": 3.12, "given_back_as_sides_relax_J_per_m2": {"film": 0.34, "ceramic": 1.12}, "contact_angle_degrees": 29, "metal_surface_energy_J_per_m2": 1.89, "ceramic_surface_energy_mean_of_both_faces_J_per_m2": 2.86, "first_layer_above_highest_ceramic_atom_angstrom": 1.79, "first_layer_to_nearest_ceramic_atom": {"Zr–Si": {"least_angstrom": 2.63, "mean_angstrom": 2.85, "film_atoms": 9, "film_atoms_near_the_least": 7, "near_means_within_angstrom": 0.35}, "Zr–N": {"least_angstrom": 2.13, "mean_angstrom": 2.58, "film_atoms": 9, "film_atoms_near_the_least": 4, "near_means_within_angstrom": 0.35}}, "in_the_top_angstrom_of_a_cell_of_the_bare_face": "3 N and 3 Si", "area_angstrom2": 88.2, "film_principal_strains": [0.0439, 0.037], "angle_as_laid_between_film_shortest_in_plane_bond_and_face_shortest_repeat_degrees": 30.2, "k_mesh": [5, 2, 1], "electron_barrier_with_HSE06_edges_eV": 2.93, "ceramic_HSE06_gap_on_its_mesh_eV": 5.77, "barrier_range_over_the_middle_atoms_eV": 0.78, "barrier_definition": "The bulk's HSE06 conduction edge, lined up on the electrostatic potential at the slab's middle atoms, less the slab's r²SCAN+rVV10 Fermi level. The range is the span of those atoms' line-ups. That span is between single sites of a thin, relaxed slab, and isn't the mean's error. In 173 test designs the innermost atoms alone moved the mean by at most about 0.25 eV.", "bulk_HSE06_and_r2SCAN_edges_seconds_on_16_CPUs": 40, "structure_relaxed_by_PET_MAD": {"cell_angstrom": [[0.0, -5.808, 0.0], [15.19, -2.904, 0.0], [0.0, 0.0, 32.077]], "elements": ["Si", "Si", "Si", "Si", "N", "N", "N", "N", "N", "N", "N", "N", "N", "N", "N", "N", "Si", "Si", "Si", "Si", "Si", "Si", "Si", "Si", "N", "N", "N", "N", "N", "N", "N", "N", "Si", "Si", "Si", "Si", "Si", "Si", "Si", "Si", "N", "N", "N", "N", "N", "N", "N", "N", "N", "N", "N", "N", "Si", "Si", "Si", "Si", "Si", "Si", "Si", "Si", "N", "N", "N", "N", "N", "N", "N", "N", "N", "N", "N", "N", "Si", "Si", "Si", "Si", "Si", "Si", "Si", "Si", "N", "N", "N", "N", "N", "N", "N", "N", "Si", "Si", "Si", "Si", "Si", "Si", "Si", "Si", "N", "N", "N", "N", "N", "N", "N", "N", "N", "N", "N", "N", "Si", "Si", "Si", "Si", "Zr", "Zr", "Zr", "Zr", "Zr", "Zr", "Zr", "Zr", "Zr", "Zr", "Zr", "Zr", "Zr", "Zr", "Zr", "Zr", "Zr", "Zr", "Zr", "Zr", "Zr", "Zr", "Zr", "Zr", "Zr", "Zr", "Zr", "Zr", "Zr", "Zr", "Zr", "Zr", "Zr", "Zr", "Zr", "Zr"], "positions_angstrom": [[0.698, -5.082, 6.013], [0.698, -2.178, 6.013], [8.293, -5.082, 6.013], [8.293, -2.178, 6.013], [4.242, -3.631, 5.623], [4.242, -6.535, 5.623], [11.837, -3.631, 5.623], [11.837, -6.535, 5.623], [1.372, -3.63, 5.5], [1.372, -0.726, 5.5], [8.967, -3.63, 5.5], [8.967, -6.534, 5.5], [6.648, -5.082, 6.26], [6.648, -2.178, 6.26], [14.243, -5.082, 6.26], [14.243, -7.986, 6.26], [5.643, -3.63, 6.452], [5.643, -6.534, 6.452], [13.238, -3.63, 6.452], [13.238, -6.534, 6.452], [2.881, -3.63, 6.474], [2.881, -0.726, 6.474], [10.476, -3.63, 6.474], [10.476, -6.534, 6.474], [2.332, -5.082, 7.446], [2.332, -2.178, 7.446], [9.928, -5.082, 7.446], [9.928, -2.178, 7.446], [5.246, -3.63, 8.165], [5.246, -6.534, 8.165], [12.841, -3.63, 8.165], [12.841, -6.534, 8.165], [5.169, -5.082, 9.063], [5.169, -2.178, 9.063], [12.764, -5.082, 9.063], [12.764, -7.986, 9.063], [2.176, -5.082, 9.233], [2.176, -2.178, 9.233], [9.771, -5.082, 9.233], [9.771, -2.178, 9.233], [1.316, -3.63, 9.655], [1.316, -0.726, 9.655], [8.911, -3.63, 9.655], [8.911, -6.534, 9.655], [6.558, -5.082, 10.09], [6.558, -2.178, 10.09], [14.153, -5.082, 10.09], [14.153, -7.986, 10.09], [3.72, -5.082, 10.01], [3.72, -2.178, 10.01], [11.315, -5.082, 10.01], [11.315, -2.178, 10.01], [7.383, -3.63, 10.495], [7.383, -6.534, 10.495], [14.978, -3.63, 10.495], [14.978, -6.534, 10.495], [3.953, -5.081, 11.728], [3.951, -2.178, 11.724], [11.55, -5.082, 11.721], [11.548, -7.986, 11.727], [7.591, -3.632, 12.222], [7.591, -6.535, 12.222], [0.002, -0.72, 12.216], [0.0, -3.629, 12.214], [4.776, -3.627, 12.212], [4.775, -6.537, 12.212], [12.368, -3.633, 12.216], [12.37, -6.532, 12.214], [2.405, -5.071, 12.501], [2.401, -2.168, 12.489], [9.993, -5.079, 12.463], [9.993, -2.173, 12.482], [1.56, -3.616, 12.93], [1.562, -0.716, 12.932], [9.162, -3.632, 12.916], [9.16, -6.523, 12.923], [6.182, -3.635, 13.224], [6.181, -6.55, 13.222], [13.784, -3.631, 13.216], [13.784, -6.541, 13.215], [6.119, -5.094, 14.179], [6.154, -2.19, 14.2], [13.778, -5.086, 14.178], [13.723, -7.991, 14.174], [1.327, -3.598, 14.655], [1.338, -0.701, 14.66], [8.989, -3.633, 14.645], [8.976, -6.502, 14.655], [1.329, -5.049, 15.602], [1.26, -2.152, 15.61], [8.913, -5.059, 15.638], [8.945, -2.169, 15.557], [6.032, -5.129, 15.887], [6.087, -2.2, 15.93], [13.655, -5.109, 15.887], [13.627, -7.99, 15.893], [5.265, -3.646, 16.468], [5.21, -6.581, 16.418], [12.814, -3.656, 16.388], [12.777, -6.531, 16.359], [2.803, -4.987, 16.566], [2.712, -2.102, 16.578], [10.327, -4.988, 16.687], [10.34, -2.091, 16.602], [7.551, -5.131, 16.673], [7.632, -2.229, 16.669], [15.156, -5.104, 16.797], [15.162, -7.994, 16.628], [3.623, -3.516, 17.128], [3.595, -0.653, 17.051], [11.214, -3.517, 17.118], [11.206, -6.454, 17.136], [11.944, -7.693, 19.5], [10.332, -10.668, 19.269], [8.51, -7.444, 18.577], [15.139, -7.267, 18.616], [13.557, -10.226, 18.688], [18.292, -7.802, 19.354], [16.811, -10.567, 18.753], [22.072, -13.018, 18.577], [20.19, -10.378, 19.245], [11.979, -9.673, 21.622], [10.075, -6.754, 21.592], [8.368, -9.382, 21.321], [15.211, -9.206, 21.143], [13.756, -6.349, 21.422], [18.503, -9.662, 21.605], [16.808, -12.3, 21.518], [22.166, -9.357, 21.263], [20.376, -12.578, 21.473], [11.865, -7.548, 24.008], [10.177, -10.452, 24.008], [8.489, -7.548, 24.008], [15.24, -7.548, 24.008], [13.553, -10.452, 24.008], [18.616, -7.548, 24.008], [16.928, -10.452, 24.008], [21.992, -13.356, 24.008], [20.304, -10.452, 24.008], [11.865, -9.484, 26.577], [10.177, -6.58, 26.577], [8.489, -9.484, 26.577], [15.24, -9.484, 26.577], [13.553, -6.58, 26.577], [18.616, -9.484, 26.577], [16.928, -12.388, 26.577], [21.992, -9.484, 26.577], [20.304, -12.388, 26.577]]}, "structure_relaxed_by_DFT": {"cell_angstrom": [[0.0, -5.808, 0.0], [15.19, -2.904, 0.0], [0.0, 0.0, 32.077]], "elements": ["Si", "Si", "Si", "Si", "N", "N", "N", "N", "N", "N", "N", "N", "N", "N", "N", "N", "Si", "Si", "Si", "Si", "Si", "Si", "Si", "Si", "N", "N", "N", "N", "N", "N", "N", "N", "Si", "Si", "Si", "Si", "Si", "Si", "Si", "Si", "N", "N", "N", "N", "N", "N", "N", "N", "N", "N", "N", "N", "Si", "Si", "Si", "Si", "Si", "Si", "Si", "Si", "N", "N", "N", "N", "N", "N", "N", "N", "N", "N", "N", "N", "Si", "Si", "Si", "Si", "Si", "Si", "Si", "Si", "N", "N", "N", "N", "N", "N", "N", "N", "Si", "Si", "Si", "Si", "Si", "Si", "Si", "Si", "N", "N", "N", "N", "N", "N", "N", "N", "N", "N", "N", "N", "Si", "Si", "Si", "Si", "Zr", "Zr", "Zr", "Zr", "Zr", "Zr", "Zr", "Zr", "Zr", "Zr", "Zr", "Zr", "Zr", "Zr", "Zr", "Zr", "Zr", "Zr", "Zr", "Zr", "Zr", "Zr", "Zr", "Zr", "Zr", "Zr", "Zr", "Zr", "Zr", "Zr", "Zr", "Zr", "Zr", "Zr", "Zr", "Zr"], "positions_angstrom": [[0.698, -5.082, 6.013], [0.698, -2.178, 6.013], [8.293, -5.082, 6.013], [8.293, -2.178, 6.013], [4.242, -3.631, 5.623], [4.242, -6.535, 5.623], [11.837, -3.631, 5.623], [11.837, -6.535, 5.623], [1.372, -3.63, 5.5], [1.372, -0.726, 5.5], [8.967, -3.63, 5.5], [8.967, -6.534, 5.5], [6.648, -5.082, 6.26], [6.648, -2.178, 6.26], [14.243, -5.082, 6.26], [14.243, -7.986, 6.26], [5.643, -3.63, 6.452], [5.643, -6.534, 6.452], [13.238, -3.63, 6.452], [13.238, -6.534, 6.452], [2.881, -3.63, 6.474], [2.881, -0.726, 6.474], [10.476, -3.63, 6.474], [10.476, -6.534, 6.474], [2.332, -5.082, 7.446], [2.332, -2.178, 7.446], [9.928, -5.082, 7.446], [9.928, -2.178, 7.446], [5.246, -3.63, 8.165], [5.246, -6.534, 8.165], [12.841, -3.63, 8.165], [12.841, -6.534, 8.165], [5.169, -5.082, 9.063], [5.169, -2.178, 9.063], [12.764, -5.082, 9.063], [12.764, -7.986, 9.063], [2.176, -5.082, 9.233], [2.176, -2.178, 9.233], [9.771, -5.082, 9.233], [9.771, -2.178, 9.233], [1.316, -3.63, 9.655], [1.316, -0.726, 9.655], [8.911, -3.63, 9.655], [8.911, -6.534, 9.655], [6.558, -5.082, 10.09], [6.558, -2.178, 10.09], [14.153, -5.082, 10.09], [14.153, -7.986, 10.09], [3.72, -5.082, 10.01], [3.72, -2.178, 10.01], [11.315, -5.082, 10.01], [11.315, -2.178, 10.01], [7.383, -3.63, 10.495], [7.383, -6.534, 10.495], [14.978, -3.63, 10.495], [14.978, -6.534, 10.495], [3.958, -5.081, 11.731], [3.955, -2.178, 11.727], [11.552, -5.08, 11.725], [11.55, -7.984, 11.73], [7.594, -3.638, 12.212], [7.593, -6.54, 12.213], [0.002, -0.719, 12.208], [-0.0, -3.632, 12.208], [4.782, -3.628, 12.207], [4.78, -6.538, 12.207], [12.377, -3.631, 12.208], [12.377, -6.53, 12.207], [2.397, -5.068, 12.466], [2.391, -2.165, 12.45], [9.987, -5.079, 12.44], [9.988, -2.174, 12.456], [1.564, -3.614, 12.918], [1.565, -0.713, 12.92], [9.163, -3.63, 12.914], [9.161, -6.525, 12.919], [6.192, -3.638, 13.225], [6.188, -6.553, 13.225], [13.791, -3.622, 13.218], [13.788, -6.539, 13.218], [6.133, -5.097, 14.169], [6.169, -2.196, 14.188], [13.788, -5.08, 14.167], [13.728, -7.986, 14.175], [1.346, -3.59, 14.628], [1.35, -0.7, 14.631], [8.987, -3.629, 14.628], [8.974, -6.507, 14.632], [1.356, -5.046, 15.583], [1.293, -2.148, 15.591], [8.91, -5.064, 15.618], [8.971, -2.169, 15.56], [6.04, -5.14, 15.892], [6.106, -2.21, 15.933], [13.69, -5.094, 15.884], [13.65, -7.979, 15.912], [5.282, -3.652, 16.462], [5.214, -6.598, 16.375], [12.838, -3.653, 16.393], [12.815, -6.507, 16.369], [2.844, -4.995, 16.484], [2.732, -2.102, 16.559], [10.343, -4.988, 16.611], [10.408, -2.079, 16.535], [7.57, -5.161, 16.662], [7.655, -2.249, 16.657], [15.2, -5.081, 16.773], [15.197, -7.983, 16.611], [3.639, -3.535, 17.153], [3.621, -0.637, 17.086], [11.218, -3.535, 17.113], [11.221, -6.419, 17.146], [11.802, -7.732, 19.485], [10.338, -10.614, 19.25], [8.436, -7.358, 18.578], [15.147, -7.383, 18.654], [13.533, -10.302, 18.694], [18.378, -7.781, 19.368], [16.759, -10.538, 18.665], [22.069, -13.036, 18.571], [20.234, -10.242, 19.192], [12.009, -9.704, 21.571], [10.024, -6.756, 21.527], [8.37, -9.312, 21.227], [15.232, -9.319, 21.176], [13.72, -6.45, 21.373], [18.477, -9.707, 21.534], [16.764, -12.33, 21.428], [22.113, -9.283, 21.245], [20.412, -12.507, 21.381], [11.842, -7.54, 23.934], [10.154, -10.444, 23.934], [8.466, -7.54, 23.934], [15.218, -7.54, 23.934], [13.53, -10.444, 23.934], [18.593, -7.54, 23.934], [16.905, -10.444, 23.934], [21.969, -13.348, 23.934], [20.281, -10.444, 23.934], [11.842, -9.476, 26.503], [10.154, -6.572, 26.503], [8.466, -9.476, 26.503], [15.218, -9.476, 26.503], [13.53, -6.572, 26.503], [18.593, -9.476, 26.503], [16.905, -12.38, 26.503], [21.969, -9.476, 26.503], [20.281, -12.38, 26.503]]}, "notes_on_the_results": {"warnings": ["The ceramic's top, from which the height is taken, is at its highest Si, and 0.46 Å above the bare face's. Of the atoms in its outer 1 Å, 5 of 12 Si have risen by 0.11 to 1.06 Å, 5 of 12 N have risen by 0.16 to 0.44 Å, 3 of 12 Si have sunk by 0.13 to 0.16 Å and 3 of 12 N have sunk by 0.13 to 0.21 Å. The rest have kept their heights within 0.1 Å.", "To fit the cell, the film's area is enlarged by over 5%. The metal's surface energy is that strained film's. The comparison with measurements used unstrained ones, so it doesn't test this one.", "The work to part, the contact angle and any cap on the work of adhesion are the strained film's too. A thick film or a drop would shed the strain, and its values would need a less strained cell.", "By PET-MAD's energies of known phases, these two would react, by 0.90 eV an atom. This is their contact before any new phase has grown."]}, "run_times": ["search of a film's placings with PET-MAD (148 atoms): 177 s on 16 vCPUs (AMD EPYC).", "r²SCAN+rVV10 relaxation of a slab, 5 runs (36 to 148 atoms): 104 to 1,523 s each on 16 vCPUs (AMD EPYC, Intel Xeon).", "r²SCAN+rVV10 levels of a slab (148 atoms): 120 s on 16 vCPUs (Intel Xeon).", "r²SCAN+rVV10 relaxation of a metal's crystal and slab, 4 runs (8 atoms): 17 to 39 s each on 16 vCPUs (AMD EPYC, Intel Xeon)."]}